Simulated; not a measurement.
{"formula": "C2H6Cd3I6N2O2", "space_group": "Pnnm", "property": "spin–orbit splittings at the band edges", "method": {"name": "r²SCAN with spin–orbit coupling", "program": "dft", "known_error": "In our tests on 11 semiconductors with no atom heavier than tellurium, r²SCAN's split-off energies were typically 5% under the measured ones (in Carrier and Wei, arXiv:cond-mat/0403409), while its gaps are usually too narrow, and its spin splittings have had only one test against measurement (Sakano et al., arXiv:1205.3005)."}, "notes": ["The bands, and so the gap, were made self-consistent with spin–orbit coupling, with no atom moved.", "The crystal has an inversion, which with time reversal keeps every level twofold, so no band's spins are split.", "Coordinates of k are in the reciprocal axes of the conventional cell.", "The remaining notes are on the crystal's structure and ground state.", "The gap in r²SCAN+rVV10 is typically 20 to 30% too narrow, by our tests.", "With spin–orbit coupling a gap in r²SCAN+rVV10 is usually too narrow, so it needn't be nearer the real one than the gap without."], "caution": "The crystal's structure or ground state is in some doubt; see the notes after the results.", "structure": {"cell": {"a": 13.899, "b": 15.538, "c": 4.215}, "sites": [["Cd", "2a", 0, 0, 0], ["Cd", "4g", 0.2627, 0.3903, 0], ["C", "4g", 0.0355, 0.3703, 0], ["O", "4g", 0.1006, 0.4259, 0], ["N", "4g", 0.0568, 0.6105, 0], ["H", "4g", 0.053, 0.3014, 0], ["H", "4g", 0.0783, 0.5476, 0], ["H", "4g", 0.1071, 0.6578, 0], ["I", "4g", 0.2146, 0.0281, 0], ["I", "4g", 0.2668, 0.7631, 0], ["I", "4g", 0.4768, 0.3652, 0]], "relaxed_in": "r²SCAN+rVV10", "starting_structure": "a calculated one from the Materials Project"}, "values": {"r²SCAN_gap_without_the_coupling_eV": 2.8, "r²SCAN_gap_with_the_coupling_eV": 2.65, "valence_top_at": "near k = (0.25, 0.04, 0)", "conduction_bottom_at": "zone-boundary point k = (0, 0.5, 0.5)", "valence_spin_splitting_meV": 0, "valence_spin_splitting_coefficient_α_eV_Å": 0, "conduction_spin_splitting_meV": 0, "conduction_spin_splitting_coefficient_α_eV_Å": 0}, "ground_state": {"method": "r²SCAN+rVV10", "program": "dft", "energy_above_hull_meV_per_atom": 62, "magnetic_order": "none"}, "notes_on_the_results": {"notes": ["Without the coupling, neither edge is a threefold level that lies clear of the other bands, so no split-off energy is given.", "The remaining notes are on the crystal's structure and ground state.", "The crystal's relaxation began in space group Pnn2 with 42 atoms in the primitive cell, and ended within 0.03 Å of the higher symmetry of space group Pnnm.", "The ground state's band edges weren't searched for again with spin–orbit coupling, so its gap with that may be too wide."]}, "run_times": {"this_property": ["r²SCAN single point (42 atoms, 12 k-points): 1.8 min on 4 vCPUs (Intel Xeon).", "r²SCAN single point (42 atoms, 60 k-points): 56 s on 16 vCPUs (Intel Xeon).", "r²SCAN single point with band energies, 3 runs (42 atoms, 12 k-points): from 28 s (bands at 10 k-points) to 53 s (bands at 30 k-points) on 16 vCPUs (Intel Xeon), summing to 2.1 min.", "r²SCAN+SOC single point with band energies (42 atoms, 12 k-points, with a search for the band edges over many further k-points): 2.3 min on 16 vCPUs (Intel Xeon).", "Together these used 93 vCPU-minutes."]}}